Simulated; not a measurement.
{"formula": "Dy6Cu16Al7", "space_group": "Fm-3m", "property": "orbital make-up of the electronic states", "method": {"name": "r²SCAN, with Löwdin's projections of the states", "program": "our DFT code", "known_error": "In our tests on 61 crystals, our DFT code and VASP agreed within 0.05 eV on a centre and 1 point on a share nine times in ten, but another choice of orbitals often changes a share by 10 to 60% of itself, and typically moves a centre by 0.1 eV, or by 0.3 for an early metal's d and 0.7 for a metal's p."}, "notes": ["Our DFT code projects the states on free atoms' orbitals, made orthogonal by Löwdin's method, and our own script averages over energy, so counts and shares are approximate.", "The remaining notes are on the crystal's structure and ground state.", "Dy is calculated as trivalent, with its 4f electrons held in the core, so their moment and levels are left out. Its PAW file is pslibrary's, regenerated with an added f projector that was set by agreement with VASP."], "caution": "The crystal's structure or ground state is in some doubt; see the notes after the results.", "values": {"filled_shells": null, "shares_at_the_fermi_level_percent": null}, "structure": {"cell": {"a": 12.24}, "sites": [["Dy", "24e", 0.2838, 0, 0], ["Cu", "32f", 0.1225, 0.1225, 0.1225], ["Cu", "32f", 0.3262, 0.3262, 0.3262], ["Al", "4a", 0, 0, 0], ["Al", "24d", 0, 0.25, 0.25]], "relaxed_in": "r²SCAN", "starting_structure": "a calculated one from the Materials Project"}, "ground_state": {"method": "r²SCAN", "program": "our DFT code", "energy_above_hull_meV_per_atom": 0, "magnetic_order_without_4f_moments": "ferromagnetic", "kind_of_order_is_decided_in_this_method": false}, "notes_on_the_results": {"notes": ["A run for this analysis departs from the ground state's: a moment differs by 0.67 μB. So one of the two isn't converged, or they are in different states. For that reason its figures, which follow, don't count as the crystal's values. Filled states per atom, of the shells that this analysis covers, with their centre, and in brackets their mean energies around the 10% and the 90% mark: Dy 5d, 2.3 electrons at −2.16 eV (−5.70 to −0.26); Cu 3d, 9.7 electrons at −3.34 eV (−4.40 to −2.42); Al 3p, 2.7 electrons at −2.94 eV (−6.01 to −0.48). Energies are from the Fermi level, and states are counted down to −12 eV, or −17 for Dy 5d and Al 3p. A shell may have gaps between its marks, and a little weight in a distant band can pull either one far out. The d shell of Dy is wide enough to take in part of its neighbours' states, so its count can be too high.", "A run for this analysis departs from the ground state's: a moment differs by 0.67 μB. So one of the two isn't converged, or they are in different states. For that reason its figures, which follow, don't count as the crystal's values. States at the Fermi level, per eV and per atom of each element: Dy 5d 0.874, Cu 3d 0.111 and Al 3p 0.465. So the states there are 42% Dy 5d, 14% Cu 3d, 26% Al 3p and 18% in other orbitals. The d shell of Dy is wide enough to take in part of its neighbours' states, so its share can be too high. All the states, of both spins, per eV and atom: 0.433 at the Fermi level. Below it they average 0.501 over 0.3 eV and 0.506 over 1.5 eV, and above it 0.473 and 0.341. Within 1.5 eV of the Fermi level, and averaged over about 0.1 eV, that density is highest (0.61) at −0.75 eV. It is lowest (0.19) at +0.45 eV.", "The remaining notes are on the crystal's structure and ground state.", "DFT often gives a metal weak moments, outside its 4f shells, that the real one lacks, so this one's may not be real. In the real crystal, ordered 4f spins can induce such weak moments, and set their order."]}, "run_times": {"this_property": ["Our DFT code, r²SCAN single point with density of states, 2 runs (29 atoms, 10×10×10 k-mesh for the density of states, spin-polarised): 2.6 min (5×5×5 k-mesh) and 3.9 min (8×8×8 k-mesh) on 16 vCPUs (Intel Xeon)."]}}